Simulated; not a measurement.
{"formula": "GdNpO4", "space_group": "P4/mmm", "property": "band gap", "method": {"name": "HSE06, without phonons or spin–orbit coupling", "program": "dft", "known_error": "We have no test on such magnets, and in our tests on four magnetic dioxides of actinides HSE06 missed the measured gap by 0.3 eV on average."}, "notes": ["The least direct gap is taken within one spin.", "HSE06 with spin–orbit coupling isn't set up here for magnets.", "Spin–orbit coupling, which is left out, splits a partly filled f shell, and may change this gap markedly.", "The remaining notes are on the crystal's structure and ground state.", "A partly filled 5f shell has several states in r²SCAN, and a calculation can end in one that is up to 0.1 eV per atom above the lowest, with another gap and another ranking of the magnetic orders.", "The ground state's moments on neptunium are the spins alone, without the orbital moments that spin–orbit coupling brings. The real moments on neptunium, and their order, may be quite different, or they may vanish.", "r²SCAN puts the filled 5f levels of neptunium too high and the empty ones too low, so the real gap may be much wider than r²SCAN's, as it was by 1.5 to 2 eV in our tests of three dioxides.", "The ground state's two gaps alone don't show whether spin–orbit coupling has inverted the bands.", "r²SCAN can choose the wrong magnetic order, or give one to a crystal that really has none."], "caution": "The crystal's structure or ground state is in some doubt; see the notes after the results.", "structure": {"cell": {"a": 3.778, "c": 5.398}, "sites": [["Gd", "1a", 0, 0, 0], ["Np", "1d", 0.5, 0.5, 0.5], ["O", "4i", 0, 0.5, 0.2657]], "relaxed_in": "r²SCAN", "starting_structure": "a calculated one, made by putting other elements into a structure from the Materials Project or the Crystallography Open Database and relaxing it with the learned potential PET-OMat"}, "values": {"band_gap_eV": 2.07, "gap_type": "indirect", "valence_top_at": "M", "conduction_bottom_at": "Z", "least_direct_gap_eV": 2.33, "least_direct_gap_at": "M", "band_gap_with_spin_orbit_eV": null}, "ground_state": {"method": "r²SCAN", "program": "dft", "energy_above_hull_meV_per_atom": 34, "band_gap_eV": 0.41, "band_gap_with_spin_orbit_eV": 0.24, "magnetic_order": "ferromagnetic", "kind_of_order_is_decided_in_this_method": false}, "notes_on_the_results": {"notes": ["Both edges belong to the majority spin.", "The remaining notes are on the crystal's structure and ground state.", "The crystal lies 34 meV per atom above another structure of this formula, one built by analogy with a form of GdPaO₄, in space group Fddd.", "The magnetic order is undecided, since the lowest states are too close to rank with confidence."]}, "run_times": {"this_property": ["HSE06 single point with band energies, 2 runs (6 atoms, 108 k-points, bands at 5 k-points, spin-polarised): 35 to 45 s each on 16 vCPUs (AMD EPYC).", "PBEsol+U single point, 2 runs (6 atoms, 32 k-points, spin-polarised): 6 s each on 4 vCPUs.", "PBEsol+U search for the lowest filling of the orbitals (6 atoms, 32 k-points, spin-polarised, light settings): 36 s on 4 vCPUs (Intel Xeon Platinum 8488C).", "Together these used 25 vCPU-minutes."]}}